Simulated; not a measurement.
{"formula": "C12H14Cl2N2OSZn", "space_group": "P-1", "property": "relaxed structure and formation energy", "method": {"name": "r²SCAN+rVV10", "program": "dft", "known_error": "On molecular and organic crystals with hydrogen in our tests, none with a Hubbard U, it put 14 formation energies 0.1 eV per atom below their measured enthalpies, and made volumes 5% too small, on average. Its competing phases and elements may have used any of our builds. Put on one zero, their energies agreed within 0.13 meV per atom in nine of ten, but about one magnetic run in fifty ended in another state."}, "notes": ["The hull is built from a list of measured and predicted phases of these elements, in the same method. Most of those were relaxed by a learned potential and then loosely by DFT, which in a few left the potential's cell as it was.", "The formation energy leaves out zero-point energy, which matters with so much hydrogen.", "The cohesive energy is relative to free atoms, and not to free molecules.", "An organic compound can lie far above the hull and still keep, since its bonds change only over high barriers.", "The groups are judged by their atoms' distances, and leave out bonds to metals.", "A label such as N1 counts that element's sites, in the structure's order.", "Our list of phases has no other structure of this formula, so none was compared.", "In a crystal of molecules, the gap in r²SCAN+rVV10 was typically 35 to 45% narrower than by G₀W₀ in our tests."], "structure": {"cell": {"a": 7.724, "b": 9.402, "c": 9.803, "alpha": 84.29, "beta": 87.11, "gamma": 84.91}, "sites": [["N", "2i", 0.1111, 0.1927, 0.451], ["N", "2i", 0.3248, 0.0061, 0.3311], ["H", "2i", 0.0195, 0.8382, 0.1646], ["H", "2i", 0.0306, 0.6122, 0.5687], ["H", "2i", 0.1225, 0.6194, 0.3194], ["H", "2i", 0.1664, 0.9688, 0.738], ["H", "2i", 0.1491, 0.4318, 0.825], ["H", "2i", 0.2517, 0.8454, 0.9986], ["H", "2i", 0.2985, 0.4301, 0.9572], ["H", "2i", 0.317, 0.8128, 0.639], ["H", "2i", 0.3482, 0.6756, 0.0714], ["H", "2i", 0.3435, 0.5266, 0.7925], ["H", "2i", 0.405, 0.7388, 0.8981], ["H", "2i", 0.4079, 0.2799, 0.7382], ["H", "2i", 0.4599, 0.952, 0.1549], ["H", "2i", 0.4818, 0.351, 0.488], ["Zn", "2i", 0.1945, 0.1988, 0.24], ["C", "2i", 0.0112, 0.2981, 0.5039], ["C", "2i", 0.016, 0.172, 0.7269], ["C", "2i", 0.0393, 0.707, 0.358], ["C", "2i", 0.122, 0.0629, 0.6724], ["C", "2i", 0.1685, 0.0772, 0.533], ["C", "2i", 0.2427, 0.4932, 0.868], ["C", "2i", 0.2852, 0.9704, 0.4647], ["C", "2i", 0.3014, 0.7369, 0.978], ["C", "2i", 0.3527, 0.8416, 0.5323], ["C", "2i", 0.4321, 0.9172, 0.2619], ["C", "2i", 0.4633, 0.7487, 0.4598], ["C", "2i", 0.5043, 0.7872, 0.3225], ["O", "2i", 0.0683, 0.7361, 0.7906], ["S", "2i", 0.1237, 0.6493, 0.9244], ["Cl", "2i", 0.2405, 0.13, 0.0198], ["Cl", "2i", 0.3239, 0.41, 0.2366]], "relaxed_in": "r²SCAN+rVV10", "before_relaxation": {"source": "a measured one from the Crystallography Open Database", "space_group": "P-1", "cell": {"a": 7.955, "b": 9.55, "c": 10.003, "alpha": 84.04, "beta": 86.79, "gamma": 83.8}, "sites": [["N", "2i", 0.1092, 0.1932, 0.4482], ["N", "2i", 0.3204, 0.0098, 0.3284], ["H", "2i", 0.0066, 0.835, 0.1884], ["H", "2i", 0.0317, 0.6252, 0.553], ["H", "2i", 0.1031, 0.6359, 0.3259], ["H", "2i", 0.168, 0.9851, 0.7197], ["H", "2i", 0.1767, 0.4369, 0.8302], ["H", "2i", 0.2441, 0.833, 0.9873], ["H", "2i", 0.3026, 0.4443, 0.9438], ["H", "2i", 0.3259, 0.8239, 0.6162], ["H", "2i", 0.3313, 0.6897, 0.0541], ["H", "2i", 0.3323, 0.525, 0.8012], ["H", "2i", 0.3768, 0.74, 0.9035], ["H", "2i", 0.429, 0.2666, 0.73], ["H", "2i", 0.4517, 0.9465, 0.1699], ["H", "2i", 0.4916, 0.3289, 0.504], ["Zn", "2i", 0.191, 0.2035, 0.2381], ["C", "2i", 0.0094, 0.296, 0.5028], ["C", "2i", 0.0234, 0.1726, 0.7201], ["C", "2i", 0.0351, 0.7099, 0.3613], ["C", "2i", 0.127, 0.0653, 0.6656], ["C", "2i", 0.1691, 0.0794, 0.5282], ["C", "2i", 0.2481, 0.4961, 0.8679], ["C", "2i", 0.2844, 0.974, 0.4597], ["C", "2i", 0.2877, 0.7379, 0.9723], ["C", "2i", 0.3527, 0.8473, 0.5255], ["C", "2i", 0.4259, 0.9212, 0.2605], ["C", "2i", 0.461, 0.7565, 0.4539], ["C", "2i", 0.4984, 0.7933, 0.3198], ["O", "2i", 0.0666, 0.7309, 0.7894], ["S", "2i", 0.1237, 0.6477, 0.9206], ["Cl", "2i", 0.2355, 0.1344, 0.0231], ["Cl", "2i", 0.3207, 0.4057, 0.2391]]}}, "values": {"formation_energy_eV_per_atom": -0.23, "energy_above_hull_meV_per_atom": 222, "cohesive_energy_eV_per_atom": 4.63, "band_gap_eV": 2.94, "gap_is_direct": false, "least_direct_gap_eV": 2.99, "density_g_per_cm3": 1.75, "volume_Å3_per_atom": 10.68, "magnetic_order": "none", "covalent_groups_of_non_metals_per_formula_unit": {"C10H8N2": 1, "C2H6OS": 1}, "dimensions_of_bonding": 0, "is_polar": false, "nearest_neighbours_Å": {"H–C": 1.08, "N–C": 1.33, "O–S": 1.53, "Zn–O": 2.1, "Zn–Cl": 2.3}, "neighbours": {"N1 and N2": "2 C at 1.33 to 1.35 Å (120° apart) and 1 Zn at 2.13 Å", "H1, H2, H3, H4, H5, H6, H7, H8, H9, H10, H11, H12, H13 and H14": "1 C at 1.08 to 1.09 Å", "Zn": "1 O at 2.10 Å, 2 N at 2.13 Å and 2 Cl at 2.30 and 2.32 Å", "C1 and C10": "1 H at 1.08 Å, 1 N at 1.33 Å and 1 C at 1.39 Å (N–C–C 122 to 123°)", "C2, C3, C4, C9, C11 and C12": "1 H at 1.08 to 1.09 Å and 2 C at 1.39 Å (C–C–C 118 to 120°)", "C5 and C7": "1 N at 1.34 to 1.35 Å and 2 C at 1.39 to 1.48 Å", "C6 and C8": "3 H at 1.09 Å and 1 S at 1.78 to 1.79 Å", "O": "1 S at 1.53 Å and 1 Zn at 2.10 Å (S–O–Zn 120°)", "S": "1 O at 1.53 Å and 2 C at 1.78 and 1.79 Å", "Cl1 and Cl2": "1 Zn at 2.30 to 2.32 Å"}, "lowest_mixture_of_other_formulas": [{"formula": "NH4Cl", "space_group": "P-43m", "share_of_atoms": 0.364, "formation_energy_eV_per_atom": -0.706, "structure_is_from": "the Materials Project"}, {"formula": "C", "share_of_atoms": 0.333}, {"formula": "CH4", "space_group": "I-43m", "share_of_atoms": 0.151, "formation_energy_eV_per_atom": -0.258, "structure_is_from": "the Materials Project"}, {"formula": "H2O", "space_group": "R-3", "share_of_atoms": 0.091, "formation_energy_eV_per_atom": -1.067, "structure_is_from": "the Materials Project"}, {"formula": "ZnS", "space_group": "F-43m", "share_of_atoms": 0.061, "formation_energy_eV_per_atom": -0.973, "structure_is_from": "the Materials Project"}], "energy_above_that_mixture_meV_per_atom": 222}, "measured": ["Measured at an unlisted temperature: a = 7.955 Å, b = 9.550 Å, c = 10.003 Å, α = 84.04°, β = 86.79° and γ = 83.80° (Marjani et al., Acta Crystallographica E, 2007; COD 2216101). The relaxed volume is 6.1% smaller. In the measured cell, the relaxed fractional coordinates put every atom but H within 0.13 Å of its measured place, and every H within 0.26 Å. A measured place of H is often rough, above all where it was found with X-rays, which hardly see H and put it too near the atom that it is bonded to."], "notes_on_the_results": {"notes": ["DFT reaches this structure both by itself and after a learned potential has taken the relaxation's first steps. No distortion of lower symmetry was looked for, except any that an order of spins or orbitals brings, so the crystal may be unstable against one.", "Its volume ends 6% smaller than in the measured structure from which it began. The calculation leaves out thermal and zero-point expansion.", "The strongest bonds, judged by their lengths, form separate ZnC₁₂ON₂H₁₄SCl₂ groups, and the shortest contact between those is H–H at 2.36 Å. Between atoms other than H it is C–C at 3.21 Å.", "The formation energy is relative to N₂ molecules, H₂ molecules, hcp Zn, graphite, O₂ molecules, orthorhombic S₈ and Cl₂ molecules.", "No moments survive from a start with parallel spins.", "The band gap is indirect, from the zone-boundary point k = (0, 0.5, 0.5) to the zone-boundary point k = (0.5, 0, 0.5). The least direct gap lies at a point near k = (0.52, 0.06, 0.41). Here k is in the reciprocal axes of the conventional cell."]}, "run_times": {"relaxation_and_ground_state": ["The learned potential PET-MAD, first guess at the structure, which DFT may not use (66 atoms): 97 s on 4 vCPUs (AMD EPYC).", "r²SCAN+rVV10 single point, 2 runs (66 atoms, spin-polarised): 8 s (12 k-points) and 21 s (18 k-points) on 16 vCPUs (AMD EPYC).", "r²SCAN+rVV10 relaxation, 3 runs (66 atoms): from 20 s (8 k-points, 12 steps) to 33 s (60 k-points, 2 steps) on 16 vCPUs (AMD EPYC), summing to 74 s.", "r²SCAN+rVV10 single point with band energies, 3 runs (66 atoms, 18 k-points): from 10 s (bands at 15 k-points) to 32 s (bands at 96 k-points) on 16 vCPUs (AMD EPYC), summing to 55 s.", "Together these used 49 vCPU-minutes."]}}